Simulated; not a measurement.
{"formula": "YScAgZn", "space_group": "F-43m", "property": "optical response and colour of a metal", "method": {"name": "r²SCAN", "program": "dft", "known_error": "In our tests on 21 metals, its reflectance near 633 nm missed the measured one by 4 percentage points in the median, but by 19 to 28 in copper, TiN and AuAl₂, and in an earlier test by 38 in VN."}, "notes": ["The spectrum is that of independent particles, without local fields or spin–orbit coupling. The free electrons' damping isn't calculated, but taken as 0.1 eV. The transitions between bands are smeared by 0.1 eV, and their lifetimes, which would smooth peaks and dips, are left out.", "A reflectance is a flat surface's at normal incidence, and the colour is that of its mirror reflection in daylight. They and ε are means over polarisations. The film is free-standing and has that mean ε, and the sunlight is AM1.5G. The sphere is far smaller than the wavelength, and a value for a range is a mean over photon energy. The dip is the lowest clear local minimum from 390 to 750 nm, and its place is only rough.", "r²SCAN puts the filled d bands of Ag too high, so any transitions from them begin too low, in a true metal by some tenths of an eV.", "The lowest plasmon is taken as the first energy at which ε₁ rises through zero with an ε₂ under 2, or under 5 if that zero is sharp. The strongest peak of energy loss can lie far higher. Over 8 eV ε₁ often grazes zero, so the plasmon can be many eV wide, and another zero could have counted. Its energy hasn't been tested against measurement."], "values": {"unscreened_plasma_energy_of_free_electrons_eV": 4.59, "lowest_plasmon_eV": 12.12, "interband_onset_eV": null, "reflectance_percent": {"450 nm": 30, "550 nm": 40, "633 nm": 51, "650 nm": 52}, "permittivity_at_633_nm": {"ε1": -3.6, "ε2": 10}, "dip_in_reflectance": {"wavelength_nm": 460, "reflectance_percent": 30}, "interband_ε2": {"0.5 eV": 37, "0.75 eV": 17, "1 eV": 14, "1.25 eV": 17, "1.5 eV": 15, "2 eV": 9.4, "3 eV": 9.3, "5 eV": 5.5}, "plasmonic_quality_−ε1/ε2_at_633_nm": 0.35, "colour_CIELAB": {"L*": 70, "a*": 6, "b*": 13, "C*": 14}, "sunlight_absorbed_by_an_opaque_piece_percent": 46, "daylight_through_a_10_nm_film_percent": 47, "absorption_of_a_small_sphere_in_water_um2_per_um3": {"400 to 700 nm": 23, "700 to 1350 nm": 8.8}, "mean_interband_ε2_from_800_to_2500_nm": 18}, "structure": {"cell": {"a": 6.99}, "sites": [["Y", "4a", 0, 0, 0], ["Sc", "4b", 0.5, 0.5, 0.5], ["Ag", "4c", 0.25, 0.25, 0.25], ["Zn", "4d", 0.75, 0.75, 0.75]], "relaxed_in": "r²SCAN", "starting_structure": "a calculated one from the Alexandria database"}, "ground_state": {"method": "r²SCAN", "program": "dft", "energy_above_hull_meV_per_atom": 46, "magnetic_order": "none"}, "notes_on_the_results": {"notes": ["The mean ε₁ first rises through zero at 2.32 eV, but with an ε₂ of 7.5 that is too damped to count as a plasmon. The lowest zero that is sharp, or has little loss, is the plasmon at 12.12 eV.", "Up to 8 eV, the mean ε₂ of the transitions between bands has local peaks of 11 at 4.1 eV and 7.6 at 5.5 eV. It is already over 1 at 0.3 eV, the lowest energy that is looked at, so no onset is given. A clear window, in which it stays under 1 just above the plasmon, is looked for only where the plasmon lies under 5 eV.", "Between 0.5 and 5 eV, a small sphere of it in water absorbs with its most prominent peak at 4.88 eV, where its cross-section for each volume is 73 μm² per μm³ and ε is −0.66 + 5.7i. The sphere's plasmon needs ε₁ near −3.5 and a small ε₂."]}, "run_times": {"this_property": ["r²SCAN single point with independent-particle optics (4 atoms, 9×9×9 k-mesh, 62 bands, k·p interpolation between the k-points): 31 s on 4 vCPUs (AMD EPYC)."]}}